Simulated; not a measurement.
{"formula": "YAgSeS", "space_group": "Cmm2", "property": "band gap under pressure", "method": {"name": "r²SCAN, from cells of slightly less and more volume with the shape and atoms relaxed, at 0 K", "program": "dft", "known_error": "In our tests of r²SCAN on nine mostly stiff crystals without moments, the gap's dE/d ln V was on average 1.0 eV from the measured one and its dE/dP 7 meV per GPa, though a soft crystal's error per GPa can be many times that."}, "notes": ["The remaining notes are on the crystal's structure and ground state.", "r²SCAN puts Cu's and Ag's filled d levels too high, so such a compound's gap is typically 0.6 to 1.1 eV too narrow, and can close."], "caution": "Some of these results are doubtful; see the notes after them.", "structure": {"cell": {"a": 9.187, "b": 9.682, "c": 4.173}, "sites": [["Ag", "4c", 0.25, 0.25, 0], ["Y", "2a", 0, 0, 0.1797], ["Y", "2b", 0, 0.5, 0.7296], ["Se", "4e", 0, 0.2032, 0.6828], ["S", "4d", 0.3008, 0, 0.2236]], "relaxed_in": "r²SCAN", "starting_structure": "a calculated one from the Open Quantum Materials Database"}, "values": {"gap_slope_with_pressure_meV_per_GPa": -9.8, "gap_slope_with_log_volume_eV": 0.63, "least_direct_gap_slope_with_log_volume_eV": 0.63, "hydrostatic_bulk_modulus_GPa": 64.6}, "ground_state": {"method": "r²SCAN", "program": "dft", "energy_above_hull_meV_per_atom": 21, "band_gap_eV": 1.33, "magnetic_order": "none"}, "notes_on_the_results": {"notes": ["With 2% less and more volume (steps of 0.02 in ln V), and the shape and atoms relaxed, the pressure changes by +1.34 and −1.25 GPa, which is a bulk modulus of 64.6 GPa. Each 1% of volume changes a by 0.31%, b by 0.29% and c by 0.40%.", "The r²SCAN gap changes by −14 meV when squeezed and by +12 meV when stretched, so dE/d ln V is 0.63 eV and dE/dP is −9.8 meV per GPa.", "The gap stays direct, so the least direct gap has nearly the same slope.", "A slope of under 1 eV in the volume is within the method's error, so even its sign is unsure."]}, "run_times": {"this_property": ["r²SCAN relaxation in a fixed cell, 6 runs (8 atoms, 192 k-points): from 6 s (1 step) to 13 s (3 steps) on 16 vCPUs, summing to 64 s.", "r²SCAN single point with band energies, 3 runs (8 atoms, 48 k-points, bands at 48 k-points): 16 s each on 4 vCPUs (Intel Xeon), summing to 48 s.", "Together these used 20 vCPU-minutes."]}}